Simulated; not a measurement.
{"formula": "CaYb(CN2)I2", "space_group": "Cm", "property": "electric field gradients and quadrupole couplings", "method": {"name": "r²SCAN+rVV10", "program": "dft", "known_error": "In our tests on 74 crystals, 83 quadrupole couplings of various elements lay typically 10% from the measured ones, and within 25% four times in five, though small ones can be far off."}, "notes": ["The gradients are for atoms at rest. Vzz is the tensor's principal value of largest size. A coupling is the size of eQVzz/h, for the isotope's tabulated quadrupole moment Q (Stone, IAEA, INDC(NDS)-0833, 2021). A site's number counts its element's sites in the structure's order.", "Spin–orbit coupling is left out, which can move the gradients at and beside Yb and I. In our tests it moved some heavy elements' by next to nothing, and Bi's in Bi₂Se₃ by over half.", "The remaining notes are on the crystal's structure and ground state.", "r²SCAN binds trivalent Yb too weakly, by about 0.6 eV for each Yb atom beyond its usual error, and divalent YbCl₂ by 0.4, in our tests against measurement.", "r²SCAN puts ytterbium's filled 4f states too high, so the real gap may be much wider than r²SCAN's.", "With spin–orbit coupling a gap in r²SCAN+rVV10 is usually too narrow, so it needn't be nearer the real one than the gap without."], "caution": "Some of these results are doubtful; see the notes after them.", "structure": {"cell": {"a": 9.236, "b": 4.073, "c": 9.376, "beta": 95.95}, "sites": [["Ca", "2a", 0, 0, 0], ["Yb", "2a", 0.3795, 0, 0.675], ["C", "2a", 0.6893, 0, 0.8358], ["N", "2a", 0.5664, 0, 0.8751], ["N", "2a", 0.8125, 0, 0.7968], ["I", "2a", 0.063, 0, 0.5126], ["I", "2a", 0.3168, 0, 0.1638]], "relaxed_in": "r²SCAN+rVV10", "starting_structure": "a calculated one from the Open Quantum Materials Database"}, "values": {"sites": {"Ca": {"Vzz_1e21_V_per_m2": -1.46, "asymmetry": 0.93, "isotope": "43Ca", "quadrupole_coupling_size_MHz": 1.44, "highest_NQR_line_MHz": 0.28}, "Yb": {"Vzz_1e21_V_per_m2": 8.84, "asymmetry": 0.87}, "C": {"Vzz_1e21_V_per_m2": -4.2, "asymmetry": 0.07}, "N1": {"Vzz_1e21_V_per_m2": 1.38, "asymmetry": 0.3, "isotope": "14N", "quadrupole_coupling_size_MHz": 0.683, "highest_NQR_line_MHz": 0.563}, "N2": {"Vzz_1e21_V_per_m2": 1.44, "asymmetry": 0.28, "isotope": "14N", "quadrupole_coupling_size_MHz": 0.711, "highest_NQR_line_MHz": 0.584}, "I1": {"Vzz_1e21_V_per_m2": 10.2, "asymmetry": 0.18, "Vzz_axis": "along a", "isotope": "127I", "quadrupole_coupling_size_MHz": 169, "highest_NQR_line_MHz": 50.4}, "I2": {"Vzz_1e21_V_per_m2": 10.2, "asymmetry": 0.35, "Vzz_axis": "along a", "isotope": "127I", "quadrupole_coupling_size_MHz": 169, "highest_NQR_line_MHz": 49.6}}}, "ground_state": {"method": "r²SCAN+rVV10", "program": "dft", "energy_above_hull_meV_per_atom": 23, "magnetic_order": "none"}, "notes_on_the_results": {"notes": ["By Löwdin's projections, I1's p orbital along the axis of Vzz holds 1.73 electrons, and the two across it 1.78 each on average; I2's p orbital along the axis of Vzz holds 1.78 electrons, and the two across it 1.83 each on average. These counts move charge from anions to cations, so they compare only between sites with like neighbours, and to about 0.03 electron. In our tests an imbalance of under 0.2 electron followed the gradient poorly.", "Where the asymmetry is near 1, Vzz's sign and axis say little."]}, "run_times": {"this_property": ["r²SCAN+rVV10 single point with electric field gradients (7 atoms, 243 k-points): 52 s on 4 vCPUs (Intel Xeon).", "r²SCAN+rVV10 single point (7 atoms, 243 k-points): 87 s on 4 vCPUs (Intel Xeon).", "Together these used 9.3 vCPU-minutes."]}}